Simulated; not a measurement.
{"formula": "NaCl·2H2O", "space_group": "P2_1/c", "property": "Seebeck coefficient against doping and temperature", "of": {"carriers": "electrons"}, "method": {"name": "Boltzmann equation at a constant relaxation time, on r²SCAN's bands with spin–orbit coupling and without rVV10", "program": "The DFT code and BoltzTraP2 26.3.1", "known_error": "In our only tests with gaps over 1 eV in r²SCAN, on three oxides and TiCoSb, whose gaps reach 2.2 eV, it fell short of all 14 measured coefficients, typically by a third. Our checks add no k-points between the lines that a note describes, so a value can occasionally be off by several times what they show, above all where many bands cross near an edge, as in a supercell."}, "notes": ["Each mass is that of one parabolic band with as many electrons and the same conductivity or Seebeck coefficient.", "The values without an axis are for grains of all orientations side by side. In so low a symmetry the axes are the conductivity's principal ones, which are found anew at each doping and temperature.", "While one sign of carrier conducts, the coefficient depends on how the relaxation time changes with energy, and not on its length. The second set of values has scattering in proportion to the density of states, which in doped crystals missed measurements by more, nearly always falling short, and sometimes had the wrong sign.", "The highest power factor is sought among the dopings of 10¹⁷ to 10²¹ per cm³ that give the coefficient the carriers' own sign, and leave the Fermi level within 0.5 eV of the gap.", "Doping only moves the Fermi level in the static crystal's bands, which is crude at 10²¹ per cm³. Phonon drag and polarons are left out, and whether the crystal can be so doped or so heated isn't calculated.", "The remaining notes are on the crystal's structure and ground state.", "The gap in r²SCAN+rVV10 is typically 20 to 30% too narrow, by our tests."], "values": {"net_doping_per_cm3": [1e+18, 1e+19, 1e+20, 1e+21], "seebeck_coefficient_microvolt_per_K": {"300 K": [-399, -209, -66, null], "600 K": [-489, -294, -121, null], "900 K": [-543, -346, -163, null]}, "seebeck_coefficient_with_scattering_by_density_of_states_microvolt_per_K": {"300 K": [-355, -169, -43, null], "600 K": [-443, -249, -85, null], "900 K": [-494, -298, -120, null]}, "seebeck_coefficient_by_axis_microvolt_per_K": {"best conducting": {"300 K": [null, null, -66, null], "600 K": [null, -294, -121, null], "900 K": [-543, -346, -163, null]}, "second": {"300 K": [null, -209, -66, null], "600 K": [-489, -294, -121, null], "900 K": [-542, -346, -162, null]}, "third": {"300 K": [-399, -209, -66, null], "600 K": [-489, -294, -121, null], "900 K": [-542, -346, -162, null]}}, "conductivity_over_relaxation_time_1e18_per_ohm_m_s": {"300 K": [0.058, 0.57, 5.5, null], "600 K": [0.056, 0.56, 5.5, null], "900 K": [0.055, 0.55, 5.4, null]}, "conductivity_over_relaxation_time_by_axis_1e18_per_ohm_m_s": {"best conducting": {"300 K": [null, null, 5.7, null], "600 K": [null, 0.57, 5.6, null], "900 K": [0.056, 0.56, 5.5, null]}, "second": {"300 K": [null, 0.58, 5.6, null], "600 K": [0.057, 0.57, 5.5, null], "900 K": [0.056, 0.55, 5.4, null]}, "third": {"300 K": [0.056, 0.56, 5.4, null], "600 K": [0.055, 0.54, 5.3, null], "900 K": [0.053, 0.53, 5.2, null]}}, "fermi_level_above_the_conduction_band_bottom_eV": {"300 K": [-0.05, 0.01, 0.16, null], "600 K": [-0.16, -0.04, 0.14, null], "900 K": [-0.29, -0.11, 0.12, null]}, "conductivity_mass_in_electron_masses": {"300 K": [0.49, 0.49, 0.51, null], "600 K": [0.5, 0.5, 0.52, null], "900 K": [0.51, 0.51, 0.53, null]}, "seebeck_mass_in_electron_masses": {"300 K": [0.48, 0.48, 0.49, null], "600 K": [0.48, 0.48, 0.49, null], "900 K": [0.49, 0.49, 0.49, null]}, "highest_power_factor_over_relaxation_time_1e10_W_per_m_K2_s": {"300 K": 2.9, "600 K": 8.0, "900 K": 14}, "doping_at_that_power_factor_per_cm3": {"300 K": 3e+19, "600 K": 8e+19, "900 K": 2e+20}, "seebeck_coefficient_at_that_power_factor_microvolt_per_K": {"300 K": -129, "600 K": -133, "900 K": -134}, "gap_of_these_bands_eV": 5.77}, "structure": {"cell": {"a": 6.281, "b": 10.021, "c": 6.423, "beta": 115.24}, "sites": [["Na", "4e", 0.0183, 0.1692, 0.4535], ["O", "4e", 0.2156, 0.6785, 0.8296], ["O", "4e", 0.2319, 0.0101, 0.7345], ["H", "4e", 0.2248, 0.5874, 0.7798], ["H", "4e", 0.2527, 0.0418, 0.8856], ["H", "4e", 0.3744, 0.6955, 0.9451], ["H", "4e", 0.386, 0.5212, 0.2536], ["Cl", "4e", 0.2904, 0.122, 0.2159]], "relaxed_in": "r²SCAN+rVV10", "starting_structure": "a measured one from the Crystallography Open Database"}, "ground_state": {"method": "r²SCAN+rVV10", "program": "dft", "energy_above_hull_meV_per_atom": 6, "magnetic_order": "none"}, "notes_on_the_results": {"notes": ["The bands have a gap of 5.77 eV, against a gap of 5.78 eV without spin–orbit coupling.", "Within 0.3 eV of their bottom, the conduction bands have minima at Γ (one valley).", "The sums count the calculated bands' states within 1.2 eV of the band edges, with BoltzTraP2's limit on the Fermi function's argument (fd._FD_XMAX) set to 60. For the second set, our script finds the mean squared velocity at each energy in bins of 0.005 meV, on up to eight randomly shifted k-meshes.", "BoltzTraP2 interpolated the bands from 340 k-points that symmetry leaves distinct, and misses further points near the edges by about 2 meV. The crystal's lattice planes lie up to 10.0 Å apart, so each k-point near a band edge was put on a line of 12 across the zone, at right angles to those planes. As a check, the sums were repeated with lines of half as many, and with a Fourier series that is smoother from one line to the next, each time with other random shifts. That changes the given tables of Seebeck coefficients and conductivities by 5% or less, with a coefficient's size taken as at least 86 μV/K and at most 500. Any that it changes by over 5%, or doesn't give, is null, as is an axis's coefficient wherever its conductivity is. So is any mass or power factor that rests on one, or itself changes by over 10%, or whose best doping isn't settled.", "A Seebeck coefficient is also null where the Fermi level would lie over 0.5 eV beyond the gap, which wasn't calculated."]}, "run_times": {"this_property": ["r²SCAN single point (32 atoms, 32 k-points): 15 s on 4 vCPUs (AMD EPYC).", "r²SCAN single point (32 atoms, 108 k-points): 8 s on 16 vCPUs (AMD EPYC).", "r²SCAN single point with band energies, 3 runs (32 atoms, 32 k-points): from 6 s (bands at 10 k-points) to 17 s (bands at 87 k-points) on 16 vCPUs (AMD EPYC), summing to 31 s.", "r²SCAN+SOC single point with band energies, 3 runs (32 atoms, 32 k-points): from 24 s (bands at 40 k-points) to 37 s (bands at 87 k-points) on 16 vCPUs, summing to 87 s.", "r²SCAN+SOC single point with band energies (32 atoms, 32 k-points, bands at 213 k-points): 2.5 min on 16 vCPUs (Intel Xeon).", "BoltzTraP2, band interpolation and Boltzmann transport, 3 runs (32 atoms, 20 bands): from 30 s (340 irreducible k-points) to 32 s (239 irreducible k-points) on 4 vCPUs (AMD EPYC), summing to 92 s.", "BoltzTraP2, band interpolation and search for valleys (32 atoms, 20 bands, 133 irreducible k-points): 3 s on 4 vCPUs (Intel Xeon).", "Together these used 81 vCPU-minutes."]}}